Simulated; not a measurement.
{"formula": "Sn3B4O9", "space_group": "P2_1/c", "property": "Bader charges", "method": {"name": "r²SCAN, with Bader's analysis of the density", "program": "our DFT code", "known_error": "In our tests on over 100 crystals, our DFT code's and VASP's mean charges of an element differed by 0.01 e in the median, and by about 0.3 e at most, in perchlorates, where our DFT code's match a calculation with all the electrons."}, "notes": ["Sites are numbered by element in the order of the structure's list, and are given only where an element's atoms differ by 0.05 e or more.", "A Bader charge is not an oxidation state: in a salt it's usually smaller, and in an alloy it also counts how the atoms share the space.", "Our own script averages the atoms' charges, and gives any maximum of the density on a bond between two like atoms of a non-metal or metalloid to those atoms.", "The values leave out spin–orbit coupling.", "The remaining notes are on the crystal's structure and ground state.", "The gap in r²SCAN is typically 20 to 30% too narrow, by our tests."], "structure": {"cell": {"a": 7.689, "b": 12.157, "c": 10.762, "beta": 122.63}, "sites": [["Sn", "4e", 0.0258, 0.1465, 0.3688], ["Sn", "4e", 0.2985, 0.1126, 0.8426], ["Sn", "4e", 0.3503, 0.6676, 0.9501], ["B", "4e", 0.0415, 0.2107, 0.1126], ["B", "4e", 0.2427, 0.0415, 0.1538], ["B", "4e", 0.2967, 0.6733, 0.6441], ["B", "4e", 0.3793, 0.2196, 0.1251], ["O", "4e", 0.0475, 0.7423, 0.8078], ["O", "4e", 0.0828, 0.0951, 0.151], ["O", "4e", 0.0926, 0.7294, 0.548], ["O", "4e", 0.2402, 0.2305, 0.6647], ["O", "4e", 0.2677, 0.5667, 0.6882], ["O", "4e", 0.3027, 0.2481, 0.4699], ["O", "4e", 0.378, 0.0995, 0.1328], ["O", "4e", 0.4014, 0.6761, 0.5663], ["O", "4e", 0.4068, 0.7388, 0.7863]], "relaxed_in": "r²SCAN", "starting_structure": "a calculated one from the Open Quantum Materials Database"}, "values": {"mean_charges_e": {"Sn": 1.43, "B": 2.44, "O": -1.56}, "charges_of_unlike_sites_e": {"O1": -1.46, "O2": -1.63, "O3": -1.57, "O4": -1.59, "O5": -1.65, "O6": -1.46, "O7": -1.64, "O8": -1.47, "O9": -1.56}, "mean_basin_volumes_Å3": {"Sn": 27.2, "B": 1.3, "O": 13.8}}, "ground_state": {"method": "r²SCAN", "program": "our DFT code", "energy_above_hull_meV_per_atom": 0, "magnetic_order": "none"}, "run_times": {"this_property": ["Our DFT code, r²SCAN single point with Bader charges (64 atoms, 48 k-points): 63 s on 16 vCPUs (AMD EPYC)."]}}